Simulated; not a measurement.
{"formula": "Fe10OF19", "space_group": "Amm2", "property": "Bader charges", "method": {"name": "r²SCAN+U (U = 2.5 eV on Fe), with Bader's analysis of the density", "program": "our DFT code", "known_error": "In our tests on over 100 crystals, our DFT code's and VASP's mean charges of an element differed by 0.01 e in the median, and by about 0.3 e at most, in perchlorates, where our DFT code's match a calculation with all the electrons."}, "notes": ["Sites are numbered by element in the order of the structure's list, and are given only where an element's atoms differ by 0.05 e or more.", "A Bader charge is not an oxidation state: in a salt it's usually smaller, and in an alloy it also counts how the atoms share the space.", "Our own script averages the atoms' charges, and gives any maximum of the density on a bond between two like atoms of a non-metal or metalloid to those atoms.", "The remaining notes are on the crystal's structure and ground state.", "In our tests on five chlorides and bromides, the gap in r²SCAN with a U was up to 1.5 eV too narrow. We have tested no fluoride, whose gap may be several eV too narrow.", "r²SCAN+U can choose the wrong magnetic order, or give one to a crystal that really has none."], "values": {"mean_charges_e": {"Fe": 1.65, "O": -1.23, "F": -0.8}, "charges_of_unlike_sites_e": {"Fe1": 1.59, "Fe2": 2.01, "Fe3": 1.61, "Fe4": 1.61, "Fe5": 1.61, "Fe6": 1.61}, "mean_basin_volumes_Å3": {"Fe": 9.5, "O": 14.5, "F": 13.3}}, "structure": {"cell": {"a": 3.255, "b": 33.456, "c": 6.652}, "sites": [["Fe", "2a", 0, 0, 0], ["Fe", "2b", 0.5, 0, 0.4568], ["Fe", "4d", 0, 0.0994, 0.494], ["Fe", "4d", 0, 0.2, 0.9953], ["Fe", "4e", 0.5, 0.0999, 0.9928], ["Fe", "4e", 0.5, 0.1997, 0.4949], ["O", "2a", 0, 0, 0.2974], ["F", "2a", 0, 0, 0.6838], ["F", "4d", 0, 0.099, 0.1956], ["F", "4d", 0, 0.1013, 0.7918], ["F", "4d", 0, 0.2001, 0.2946], ["F", "4d", 0, 0.1995, 0.696], ["F", "4e", 0.5, 0.0406, 0.9813], ["F", "4e", 0.5, 0.0585, 0.5014], ["F", "4e", 0.5, 0.1397, 0.4908], ["F", "4e", 0.5, 0.1597, 0.998], ["F", "4e", 0.5, 0.2405, 0.9952]], "relaxed_in": "r²SCAN+U (U = 2.5 eV on Fe)", "starting_structure": "a calculated one from the Materials Project"}, "ground_state": {"method": "r²SCAN+U", "program": "our DFT code", "energy_above_hull_meV_per_atom": 11, "magnetic_order": "ferrimagnetic"}, "run_times": {"this_property": ["Our DFT code, r²SCAN+U single point with Bader charges (30 atoms, 120 k-points, spin-polarised): 3.3 min on 16 vCPUs (AMD EPYC)."]}}